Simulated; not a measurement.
{"fragment": "N(CH3)2", "formula": "C2H6N", "face": "ε-TaN(10-11)", "about": "Part of a network of reactions for the thermal atomic layer deposition of TaN on itself. The slab was cut from the crystal at rev-vdW-DF2's lattice (a = 5.210, c = 2.913 Å), and is 9.2 Å thick, with its lowest 58% of atoms held and N outermost. In rev-vdW-DF2 it had the lowest surface energy of 12 endings with the film's own formula, of 4 low-index faces that aren't polar, each in its smallest cell. In rev-vdW-DF2's tests of this slab with Cl, CO and an adatom, a finer k-mesh than the energies' moved an energy of adsorption by up to 0.02 eV (0.7%), a wider cell (where the site was the same) by 0.006 eV (0.3%), and more held layers by 0.03 eV (1.1%), where the percentages are of those energies' mean size. Vibrations are taken on a rigid slab, so by the reduced mass the stretch of a bond to one of its N, other than H's, can be a quarter or more too low. The film is taken to be this form of the crystal, though it may grow in another, or be amorphous.", "method": "Plane-wave PAW DFT. rev-vdW-DF2 made the structures and vibrations, from starts that learned potentials proposed, and r²SCAN+rVV10, optB88-vdW and RPBE are single points on those structures. optB88-vdW is close kin to rev-vdW-DF2, so their agreement shows little, and RPBE has no dispersion, so it binds large fragments too weakly. A star marks what is adsorbed. Each fragment is alone in its cell on a clean face, where a film that grows is crowded and rough. Energies are electronic, with no zero-point energy unless they say so. The slab is Ta48N48, with its lowest 56 atoms held, in a cell of 1.12 nm² by 25 Å, with a dipole correction. Its k-mesh is 2×2 shifted for structures and 3×3 shifted for energies, which are extrapolated from a Gaussian smearing of 0.2 eV. Each energy had a search for lower electronic states. rev-vdW-DF2's also tested for a magnet, and the other methods have spin only where it found one. Free molecules and solids were relaxed in rev-vdW-DF2 too, in cells and meshes of their own, and each method has one cutoff for them and the slab. Atoms count as bonded within 1.22 times the sum of their covalent radii plus 0.1 Å, and hollows of different stacking aren't told apart. Wavenumbers are with the slab held still, so by the reduced mass the stretch of a bond to one of its atoms is too low, by up to about half where that atom is much the lighter.", "search": "The learned potential PET-MAD relaxed 112 starts, which were made by docking it at random sites. It then tried 64 changes to the lowest. Another learned potential relaxed 144 more starts. DFT relaxed 3 of the proposed structures.", "known_errors": ["Against 9 binding energies of H, O and small molecules on Ru, Rh and Ir, derived from measurements, the mean absolute error was 0.33 eV (29% of the mean size) in rev-vdW-DF2, 0.49 (43%) in r²SCAN+rVV10, 0.33 (29%) in optB88-vdW and 0.29 (25%) in RPBE. In rev-vdW-DF2, all of them were too strong. RPBE's error is mostly that of NH₃ and two alkanes, which it binds too weakly or not at all. In rev-vdW-DF2, 7 differences between them of over 0.2 eV (0.61 on average) were 25% off, and 100% had the right sign. So rev-vdW-DF2 missed our pass mark (0.2 eV and 25%, with differences under 50% off and 85% right in sign). Trends between faces are barely tested. No measured case had a halogen, a precursor or a large ligand, or was on Mo or a compound.", "A random 75 early fragments were searched again, about three times as hard and from another seed. In rev-vdW-DF2 that found a state over 0.1 eV lower (3% of a mean formation energy) in 6 of them, by at most 0.8 eV. The larger ones among them had had about 50 to 65 starts on PET-MAD, where later ones have 112."], "first_starts_that_became_something_else_on_PET-MAD": {"CH3NCH2* + H*": 11}, "formation_energy_eV": {"reaction": "2 CH4(g) + NH3(g) → N(CH3)2* + 2.5 H2(g)", "rev-vdW-DF2": 0.05, "r²SCAN+rVV10": 0.14, "optB88-vdW": -0.08, "RPBE": 1.12, "range": "1.20 eV, 345% of their mean size (0.22 eV without RPBE)", "signs": "differ"}, "in_rev-vdW-DF2": {"bonded": "N to 1 Ta", "bonds_to_the_slab_Å": {"N5–Ta(s)": [2.02]}, "own_bonds_Å": {"C1–H2": 1.11, "C1–H3": 1.1, "C1–H4": 1.09, "C1–N5": 1.45, "N5–C6": 1.47, "C6–H7": 1.11, "C6–H8": 1.1, "C6–H9": 1.11}, "bader_charge_e": -0.46, "bader_charges_e": {"C1": 0.34, "H2": -0.0, "H3": 0.0, "H4": 0.02, "N5": -1.15, "C6": 0.31, "H7": 0.01, "H8": 0.0, "H9": 0.0}, "work_function_eV": {"clean": 4.28, "with_it": 3.94}, "d_band_centre_of_the_bonded_atoms_when_clean_eV": 0.78, "largest_move_of_a_slab_atom_Å": 0.16, "wavenumbers_cm-1": "70 93 117 195 201 217 294 338 516 922 1026 1054 1110 1119 1224 1380 1404 1409 1423 1429 1443 2876 2889 2927 2932 2971 3040", "poses_and_their_eV_above_it_on_the_structures_mesh": [["N to 1 Ta", 0.0], ["N to 2 Ta", 0.17]], "structure_Å": "C1 0.00 0.00 2.18; H2 0.31 0.73 2.96; H3 -0.47 -0.86 2.69; H4 -0.75 0.47 1.54; N5 1.16 -0.43 1.41; C6 2.12 -1.12 2.28; H7 2.42 -0.47 3.12; H8 3.03 -1.39 1.72; H9 1.68 -2.05 2.68; Ta(s) 1.86 0.06 -0.41"}, "run_times": ["a search for a fragment's poses with the learned potential PET-MAD (105 atoms): 527 s on 16 vCPUs (AMD EPYC).", "relaxations with a learned potential, and not DFT (105 atoms): 23 s on one shared H100.", "rev-vdW-DF2 relaxation of a slab, 4 runs (96 to 105 atoms): 72 to 704 s each on 16 vCPUs (AMD EPYC, Intel Xeon).", "rev-vdW-DF2 single point on a slab, with a search for lower electronic states, 3 runs (96 to 105 atoms): 51 to 1,995 s each on 16 vCPUs (Intel Xeon).", "r²SCAN+rVV10 single point on a slab, with a search for lower electronic states, 2 runs (96 to 105 atoms): 504 to 514 s each on 16 vCPUs (Intel Xeon).", "optB88-vdW single point on a slab, with a search for lower electronic states, 2 runs (96 to 105 atoms): 78 to 119 s each on 16 vCPUs (AMD EPYC, Intel Xeon).", "RPBE single point on a slab, with a search for lower electronic states, 2 runs (96 to 105 atoms): 105 to 153 s each on 16 vCPUs (AMD EPYC, Intel Xeon).", "rev-vdW-DF2 force constants of an adsorbate by finite differences in the DFT code, 2 runs (105 atoms): 569 to 1,576 s each on 16 vCPUs (AMD EPYC, Intel Xeon)."]}